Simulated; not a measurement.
{"formula": "BiGa2AlO6", "space_group": "C2/c", "property": "effective masses", "method": {"name": "r²SCAN without spin–orbit coupling or phonons, as the bare bands' conductivity masses, averaged over each edge's carriers at 300 K", "program": "The DFT code and BoltzTraP2 26.3.1", "known_error": "Without spin–orbit coupling, masses in compounds of Tl, Pb, Bi, Po or At can be far off, and in our tests on two lead chalcogenides were about four times the measured ones or more."}, "notes": ["A carrier's mass is the harmonic mean over directions.", "The distance to the next band is the least at one k-point, among the states within 0.1 eV of the edge.", "Spin–orbit coupling on its heavy atoms can change the masses markedly.", "Coordinates of k are in the reciprocal axes of the conventional cell.", "The remaining notes are on the crystal's structure and ground state.", "With spin–orbit coupling a gap in r²SCAN is usually too narrow, so it needn't be nearer the real one than the gap without."], "values": {"electron_mass_mₑ": 1.2, "electron_masses_by_direction_mₑ": {"along b": 0.79, "along c": 1.0, "normal to the bc plane": 4.7}, "electron_density_of_states_mass_mₑ": 2.0, "effective_density_of_conduction_states_at_300_K_per_cm3": 6.9e+19, "conduction_bottom_at": "zone-boundary point k = (1, 0, 0)", "distance_to_the_next_conduction_band_eV": 0.63, "hole_mass_mₑ": 1.6, "hole_masses_by_direction_mₑ": {"along b": 1.1, "normal to the ab plane": 1.2, "along a": 8.2}, "hole_density_of_states_mass_mₑ": 2.2, "effective_density_of_valence_states_at_300_K_per_cm3": 8.3e+19, "valence_top_at": "zone-boundary point k = (1, 0, 0)", "distance_to_the_next_valence_band_eV": 0.4}, "structure": {"cell": {"a": 11.132, "b": 8.834, "c": 6.272, "beta": 118.82}, "sites": [["Bi", "4e", 0, 0.2172, 0.25], ["Ga", "8f", 0.2034, 0.4414, 0.1716], ["Al", "4e", 0, 0.8258, 0.25], ["O", "8f", 0.0979, 0.2777, 0.0137], ["O", "8f", 0.112, 0.0778, 0.6749], ["O", "8f", 0.1553, 0.417, 0.4237]], "relaxed_in": "r²SCAN", "starting_structure": "a calculated one from the Alexandria database"}, "ground_state": {"method": "r²SCAN", "program": "dft", "energy_above_hull_meV_per_atom": 117, "magnetic_order": "none"}, "notes_on_the_results": {"notes": ["The remaining notes are on the crystal's structure and ground state.", "Without spin–orbit coupling, a wide gap in r²SCAN of an oxide of Bi is typically within about 10% of the measured edge of absorption."]}, "run_times": {"this_property": ["r²SCAN single point with band energies, 5 runs (20 atoms, 36 k-points): from 10 s (bands at 66 k-points) to 22 s (bands at 320 k-points) on 16 vCPUs (AMD EPYC), summing to 79 s.", "r²SCAN single point with band energies (20 atoms, 36 k-points, bands at 1 k-point): 10 s on 4 vCPUs (AMD EPYC).", "BoltzTraP2, band interpolation and Boltzmann transport (20 atoms, 3 bands, 575 irreducible k-points): 6 s on 4 vCPUs (AMD EPYC).", "Together these used 22 vCPU-minutes."]}}